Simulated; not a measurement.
{"series": "Permittivity and gap: rutile TiO₂ with 1 Al for Ti in 8 formula units, made neutral, in the lowest arrangement found, as a (101) film clamped to the lattice of IrO₂", "what_changes": "what makes it neutral", "about": "These values are gathered from the members' own records, and the series may have further members that aren't given here. A pair of members is compared in the methods that have both. The methods disagree on it if two put it in opposite orders, each by more than any stated margin, and it's otherwise too close to tell if one is within that margin. Signs are counted likewise. A percentage is null where the mean size is within the margin. Agreement between methods doesn't show that they're right.", "quantities": [{"quantity": "1000 over the static permittivity normal to the film", "methods_and_checks": ["DFT in VASP at 0 K, in small ordered cells, from structures that the learned potential PET-MAD proposed. Each functional has its own relaxations. A ferroelectric cell's permittivity is that of one frozen domain. So a dopant or strain that makes it more polar can lower it here, and yet raise it at room temperature, by bringing the Curie point nearer. No such permittivity has a check against measurements. Of the checks against measurements that bear on such cells, r²SCAN+rVV10 passed 1 and missed 4, as the members' records say. It missed the check of changes with doping and alloying. A doped cell is one arrangement in one shape of cell, either of which can decide the sign of a change. Undoped rutile TiO₂ is much too soft here. Its permittivity in r²SCAN+rVV10 is about 270 along a and 440 along c, against a measured 90 and 167 at room temperature, and 115 and 251 at 4 K (Samara and Peercy). So it probably turns polar too readily with strain or dopants. In PBEsol even the stress-free crystal distorts, by its vibration at (½, ½, ¼), which the real one doesn't."], "members": [{"member": "1 F for O", "note": "By formal charges, its ions' shifts give a polarisation in µC/cm² of 9 in r²SCAN+rVV10, 9.9 in PBEsol and 8.7 in the LDA. Its own record lists a doubt.", "r²SCAN+rVV10": 10.3, "PBEsol": 8.0, "LDA": 10.3}, {"member": "1 Ta for Ti", "note": "As the cell repeats, its added Al and Ta atoms form endless rows of sites under 4.7 Å apart. By formal charges, its ions' shifts give a polarisation in µC/cm² of 6.8 in r²SCAN+rVV10, 7.7 in PBEsol and 6.7 in the LDA. Its own record lists a doubt.", "r²SCAN+rVV10": 9.4, "PBEsol": 7.8, "LDA": 9.8}, {"member": "1 interstitial H", "note": "By formal charges, its ions' shifts give a polarisation in µC/cm² of 9 in r²SCAN+rVV10, 9.6 in PBEsol and 7.7 in the LDA. Since the film keeps the shear of its dopants' order, lengths in its plane differ by up to 1.4% in r²SCAN+rVV10 from those of an unsheared film on that electrode, whose permittivity could differ by tens of percent. Its own record lists a doubt.", "r²SCAN+rVV10": 8.4, "PBEsol": 5.9, "LDA": 8.3}], "agreement": {"margin": 0.3, "all methods": {"on_each_member's_sign": {"agree": 3, "disagree": 0}, "on_each_pair's_order": {"agree": 2, "disagree": 0, "too_close_to_tell": 1}}, "PBEsol against r²SCAN+rVV10": {"on_each_member's_sign": {"agree": 3, "disagree": 0}, "on_each_pair's_order": {"agree": 2, "disagree": 0, "too_close_to_tell": 1}, "mean_difference": -2.13, "mean_absolute_difference_as_percent_of_the_mean_size": 22.8, "mean_absolute_difference_in_changes_between_members_as_percent_of_their_mean_size": 47.4}, "LDA against r²SCAN+rVV10": {"on_each_member's_sign": {"agree": 3, "disagree": 0}, "on_each_pair's_order": {"agree": 3, "disagree": 0}, "mean_difference": 0.1, "mean_absolute_difference_as_percent_of_the_mean_size": 1.8, "mean_absolute_difference_in_changes_between_members_as_percent_of_their_mean_size": 26.3}}}, {"quantity": "1000 over the mean static permittivity", "methods_and_checks": ["DFT in VASP at 0 K, in small ordered cells, from structures that the learned potential PET-MAD proposed. Each functional has its own relaxations. A ferroelectric cell's permittivity is that of one frozen domain. So a dopant or strain that makes it more polar can lower it here, and yet raise it at room temperature, by bringing the Curie point nearer. No such permittivity has a check against measurements. Of the checks against measurements that bear on such cells, r²SCAN+rVV10 passed 1 and missed 4, as the members' records say. It missed the check of changes with doping and alloying. A doped cell is one arrangement in one shape of cell, either of which can decide the sign of a change. Undoped rutile TiO₂ is much too soft here. Its permittivity in r²SCAN+rVV10 is about 270 along a and 440 along c, against a measured 90 and 167 at room temperature, and 115 and 251 at 4 K (Samara and Peercy). So it probably turns polar too readily with strain or dopants. In PBEsol even the stress-free crystal distorts, by its vibration at (½, ½, ¼), which the real one doesn't."], "members": [{"member": "1 F for O", "note": "By formal charges, its ions' shifts give a polarisation in µC/cm² of 9 in r²SCAN+rVV10, 9.9 in PBEsol and 8.7 in the LDA. Its own record lists a doubt.", "r²SCAN+rVV10": 11.2, "PBEsol": 9.4, "LDA": 10.8}, {"member": "1 Ta for Ti", "note": "As the cell repeats, its added Al and Ta atoms form endless rows of sites under 4.7 Å apart. By formal charges, its ions' shifts give a polarisation in µC/cm² of 6.8 in r²SCAN+rVV10, 7.7 in PBEsol and 6.7 in the LDA. Its own record lists a doubt.", "r²SCAN+rVV10": 9.6, "PBEsol": 8.7, "LDA": 9.7}, {"member": "1 interstitial H", "note": "By formal charges, its ions' shifts give a polarisation in µC/cm² of 9 in r²SCAN+rVV10, 9.6 in PBEsol and 7.7 in the LDA. Since the film keeps the shear of its dopants' order, lengths in its plane differ by up to 1.4% in r²SCAN+rVV10 from those of an unsheared film on that electrode, whose permittivity could differ by tens of percent. Its own record lists a doubt.", "r²SCAN+rVV10": 9.0, "PBEsol": 6.5, "LDA": 9.3}], "agreement": {"margin": 0.3, "all methods": {"on_each_member's_sign": {"agree": 3, "disagree": 0}, "on_each_pair's_order": {"agree": 3, "disagree": 0}}, "PBEsol against r²SCAN+rVV10": {"on_each_member's_sign": {"agree": 3, "disagree": 0}, "on_each_pair's_order": {"agree": 3, "disagree": 0}, "mean_difference": -1.73, "mean_absolute_difference_as_percent_of_the_mean_size": 17.4, "mean_absolute_difference_in_changes_between_members_as_percent_of_their_mean_size": 72.7}, "LDA against r²SCAN+rVV10": {"on_each_member's_sign": {"agree": 3, "disagree": 0}, "on_each_pair's_order": {"agree": 3, "disagree": 0}, "mean_difference": 0.0, "mean_absolute_difference_as_percent_of_the_mean_size": 2.7, "mean_absolute_difference_in_changes_between_members_as_percent_of_their_mean_size": 31.8}}}, {"quantity": "the permittivity between fields of ±1 MV/cm normal to the film", "methods_and_checks": ["DFT in VASP at 0 K, in small ordered cells, from structures that the learned potential PET-MAD proposed. Each functional has its own relaxations. Of the checks against measurements that bear on such cells, r²SCAN+rVV10 passed none and missed 1, as the members' records say. A doped cell is one arrangement in one shape of cell, either of which can decide the sign of a change."], "members": [{"member": "1 F for O", "note": "Its own record lists a doubt.", "r²SCAN+rVV10": 94.1, "PBEsol": 115.0, "LDA": 96.1}, {"member": "1 Ta for Ti", "note": "As the cell repeats, its added Al and Ta atoms form endless rows of sites under 4.7 Å apart. Its own record lists a doubt.", "r²SCAN+rVV10": 104.0, "PBEsol": 125.0, "LDA": 102.0}, {"member": "1 interstitial H", "note": "Since the film keeps the shear of its dopants' order, lengths in its plane differ by up to 1.4% in r²SCAN+rVV10 from those of an unsheared film on that electrode, whose permittivity could differ by tens of percent. Its own record lists a doubt.", "r²SCAN+rVV10": 124.0, "PBEsol": 156.0, "LDA": 114.0}], "agreement": {"margin": 3.4, "all methods": {"on_each_member's_sign": {"agree": 3, "disagree": 0}, "on_each_pair's_order": {"agree": 3, "disagree": 0}}, "PBEsol against r²SCAN+rVV10": {"on_each_member's_sign": {"agree": 3, "disagree": 0}, "on_each_pair's_order": {"agree": 3, "disagree": 0}, "mean_difference": 24.6, "mean_absolute_difference_as_percent_of_the_mean_size": 22.9, "mean_absolute_difference_in_changes_between_members_as_percent_of_their_mean_size": 37.1}, "LDA against r²SCAN+rVV10": {"on_each_member's_sign": {"agree": 3, "disagree": 0}, "on_each_pair's_order": {"agree": 3, "disagree": 0}, "mean_difference": -3.33, "mean_absolute_difference_as_percent_of_the_mean_size": 4.3, "mean_absolute_difference_in_changes_between_members_as_percent_of_their_mean_size": 40.1}}}, {"quantity": "the gap, in eV", "methods_and_checks": ["DFT in VASP at 0 K, in small ordered cells, from structures that the learned potential PET-MAD proposed. Each functional has its own relaxations, but for the hybrids and any G₀W₀, which are on the r²SCAN+rVV10 structures. Of the checks against measurements that bear on such cells, HSE06 passed 1 and missed none, as the members' records say. A doped cell is one arrangement in one shape of cell, either of which can decide the sign of a change."], "members": [{"member": "1 F for O", "note": "Its own record lists a doubt.", "r²SCAN+rVV10": 2.47, "PBEsol": 2.1, "LDA": 2.07, "HSE06": 3.68, "dielectric-dependent hybrid": 3.47}, {"member": "1 Ta for Ti", "note": "As the cell repeats, its added Al and Ta atoms form endless rows of sites under 4.7 Å apart. Its own record lists a doubt.", "r²SCAN+rVV10": 2.4, "PBEsol": 2.03, "LDA": 2.0, "HSE06": 3.61, "dielectric-dependent hybrid": 3.37}, {"member": "1 interstitial H", "note": "Since the film keeps the shear of its dopants' order, lengths in its plane differ by up to 1.4% in r²SCAN+rVV10 from those of an unsheared film on that electrode, whose permittivity could differ by tens of percent. Its own record lists a doubt.", "r²SCAN+rVV10": 2.59, "PBEsol": 2.23, "LDA": 2.24, "HSE06": 3.78, "dielectric-dependent hybrid": 3.54}], "agreement": {"margin": 0.02, "all methods": {"on_each_member's_sign": {"agree": 3, "disagree": 0}, "on_each_pair's_order": {"agree": 3, "disagree": 0}}, "PBEsol against r²SCAN+rVV10": {"on_each_member's_sign": {"agree": 3, "disagree": 0}, "on_each_pair's_order": {"agree": 3, "disagree": 0}, "mean_difference": -0.367, "mean_absolute_difference_as_percent_of_the_mean_size": 14.7, "mean_absolute_difference_in_changes_between_members_as_percent_of_their_mean_size": 5.3}, "LDA against r²SCAN+rVV10": {"on_each_member's_sign": {"agree": 3, "disagree": 0}, "on_each_pair's_order": {"agree": 3, "disagree": 0}, "mean_difference": -0.383, "mean_absolute_difference_as_percent_of_the_mean_size": 15.4, "mean_absolute_difference_in_changes_between_members_as_percent_of_their_mean_size": 26.3}, "HSE06 against r²SCAN+rVV10": {"on_each_member's_sign": {"agree": 3, "disagree": 0}, "on_each_pair's_order": {"agree": 3, "disagree": 0}, "mean_difference": 1.2, "mean_absolute_difference_as_percent_of_the_mean_size": 48.4, "mean_absolute_difference_in_changes_between_members_as_percent_of_their_mean_size": 10.5}, "dielectric-dependent hybrid against r²SCAN+rVV10": {"on_each_member's_sign": {"agree": 3, "disagree": 0}, "on_each_pair's_order": {"agree": 3, "disagree": 0}, "mean_difference": 0.973, "mean_absolute_difference_as_percent_of_the_mean_size": 39.1, "mean_absolute_difference_in_changes_between_members_as_percent_of_their_mean_size": 26.3}}}]}